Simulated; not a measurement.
{"formula": "KNa2NpO4", "space_group": "Fmmm", "property": "Mössbauer parameters", "of": {"nucleus": "237Np"}, "method": {"name": "r²SCAN", "program": "dft", "known_error": "In our tests its isomer shifts missed 6 measured ones by 6 mm/s on average, of a range of 92."}, "notes": ["The parameters are for atoms at rest. They are calculated with harder PAW data than usual. Velocities are for the γ ray of 59.54 keV. They are calculated without the U, on the structure and in the magnetic order that r²SCAN+U gave. The coupling is eQVzz, for the ground level's tabulated quadrupole moment Q of +3886 mb (Stone, IAEA, INDC(NDS)-0833, 2021).", "The isomer shift is against NpAl₂, from the density at the nucleus by a straight line that is fitted to the measured shifts of 6 sites. So few sites, of which only one is in a metal, make the known error itself unsure. The one of Np(VI) was missed by 16 mm/s when it was left out of the fit. We haven't compared this nucleus's calculated couplings with measured ones.", "Spin–orbit coupling is left out, which can move the gradients at and beside Np. In our tests it moved some heavy elements' by next to nothing, and Bi's in Bi₂Se₃ by over half.", "The gradients are those of the magnetic state, whose order, uneven filling of the orbitals or slight distortion can give a site a gradient or an asymmetry that the structure's symmetry forbids.", "The remaining notes are on the crystal's structure and ground state.", "The ground state's moments on neptunium are the spins alone, without the orbital moments that spin–orbit coupling brings. The real moments on neptunium, and their order, may be quite different, or they may vanish.", "With spin–orbit coupling a gap in r²SCAN+U is usually too narrow, so it needn't be nearer the real one than the gap without.", "r²SCAN+U can choose the wrong magnetic order, or give one to a crystal that really has none."], "caution": "The crystal's structure or ground state is in some doubt; see the notes after the results.", "structure": {"cell": {"a": 7.08, "b": 9.528, "c": 13.567}, "sites": [["K", "8i", 0, 0, 0.112], ["Na", "8e", 0.25, 0.25, 0], ["Na", "8f", 0.25, 0.25, 0.25], ["Np", "8i", 0, 0, 0.3677], ["O", "8d", 0.25, 0, 0.25], ["O", "8g", 0.3034, 0, 0], ["O", "16m", 0, 0.2066, 0.3717]], "relaxed_in": "r²SCAN+U (U = 1 eV on Np)", "starting_structure": "a calculated one, made by putting other elements into a structure from the Materials Project or the Crystallography Open Database and relaxing it with the learned potential PET-OMat"}, "values": {"sites": {"Np": {"isomer_shift_mm_per_s": -33, "quadrupole_coupling_mm_per_s": null}}}, "ground_state": {"method": "r²SCAN+U", "program": "dft", "energy_above_hull_meV_per_atom": 18, "magnetic_order": "antiferromagnetic"}, "notes_on_the_results": {"notes": ["At Np the calculation gives a quadrupole coupling eQVzz of −37.97 mm/s, from Vzz = −19.4 along c and η = 0.85, with Vzz in 10²¹ V/m².", "No quadrupole coupling is given as a value, since the f shell may be partly filled, and this calculation can't be relied on for which of its orbitals are filled.", "No hyperfine field is given, since at Np it usually comes mostly from the 5f electrons' orbital moment, which needs spin–orbit coupling.", "The remaining notes are on the crystal's structure and ground state.", "An order of the f orbitals strains the crystal by up to 0.3% and shifts atoms by up to 0.01 Å, which is averaged out in the structure that is given.", "The electrons with a U may settle in several states, and this is the lowest that a search found in this cell.", "The ground state's band edges weren't searched for again with spin–orbit coupling, so its gap with that may be too wide."]}, "run_times": {"this_property": ["r²SCAN single point, 2 runs (32 atoms, spin-polarised): 48 s (20 k-points) and 2.1 min (96 k-points) on 16 vCPUs (Intel Xeon).", "r²SCAN single point with electric field gradients (32 atoms, 96 k-points, spin-polarised, 800 eV cutoff): 2.1 min on 16 vCPUs (AMD EPYC).", "Together these used 81 vCPU-minutes."]}}